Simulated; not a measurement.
{"formula": "Cs2SrNb2O7", "space_group": "C2/m", "property": "electric field gradients and quadrupole couplings", "method": {"name": "r²SCAN", "program": "dft", "known_error": "In our tests on 74 crystals, 83 quadrupole couplings of various elements lay typically 10% from the measured ones, and within 25% four times in five, though small ones can be far off."}, "notes": ["The gradients are for atoms at rest. Vzz is the tensor's principal value of largest size. A coupling is the size of eQVzz/h, for the isotope's tabulated quadrupole moment Q (Stone, IAEA, INDC(NDS)-0833, 2021). A site's number counts its element's sites in the structure's order.", "The remaining notes are on the crystal's structure and ground state.", "The gap in r²SCAN is typically 20 to 30% too narrow, by our tests."], "values": {"sites": {"Cs": {"Vzz_1e21_V_per_m2": 8.25, "asymmetry": 0.01, "isotope": "133Cs", "quadrupole_coupling_size_MHz": 0.684, "highest_NQR_line_MHz": 0.147}, "Sr": {"Vzz_1e21_V_per_m2": 0.67, "asymmetry": 0.33, "isotope": "87Sr", "quadrupole_coupling_size_MHz": 4.97, "highest_NQR_line_MHz": 0.821}, "Nb": {"Vzz_1e21_V_per_m2": -11.7, "asymmetry": 0.05, "Vzz_axis": "towards a neighbouring O", "isotope": "93Nb", "quadrupole_coupling_size_MHz": 90.5, "highest_NQR_line_MHz": 15.1}, "O1": {"Vzz_1e21_V_per_m2": 0.84, "asymmetry": 0.33, "isotope": "17O", "quadrupole_coupling_size_MHz": 0.52, "highest_NQR_line_MHz": 0.153}, "O2": {"Vzz_1e21_V_per_m2": -2.4, "asymmetry": 0.07, "isotope": "17O", "quadrupole_coupling_size_MHz": 1.49, "highest_NQR_line_MHz": 0.445}, "O3": {"Vzz_1e21_V_per_m2": -2.66, "asymmetry": 0.71, "isotope": "17O", "quadrupole_coupling_size_MHz": 1.64, "highest_NQR_line_MHz": 0.457}}}, "structure": {"cell": {"a": 5.715, "b": 5.71, "c": 12.297, "beta": 103.19}, "sites": [["Cs", "4i", 0.1918, 0, 0.3804], ["Sr", "2a", 0, 0, 0], ["Nb", "4i", 0.4019, 0, 0.8266], ["O", "2b", 0, 0.5, 0], ["O", "4i", 0.3389, 0, 0.6725], ["O", "8j", 0.1748, 0.2503, 0.8417]], "relaxed_in": "r²SCAN", "starting_structure": "a calculated one from the Alexandria database"}, "ground_state": {"method": "r²SCAN", "program": "dft", "energy_above_hull_meV_per_atom": 0, "magnetic_order": "none"}, "notes_on_the_results": {"notes": ["By Löwdin's projections, Nb's d orbitals hold 3.05 electrons, and dxy + dx²−y² − (dxz + dyz)/2 − dz² is −0.14, with z along the axis of Vzz. These counts move charge from anions to cations, so they compare only between sites with like neighbours, and to about 0.03 electron. A positive imbalance makes Vzz more positive, but uneven p orbitals, which aren't counted, often outweigh it."]}, "run_times": {"this_property": ["r²SCAN single point with electric field gradients (12 atoms, 192 k-points): 18 s on 4 vCPUs (Intel Xeon).", "r²SCAN single point (12 atoms, 192 k-points): 21 s on 4 vCPUs (Intel Xeon).", "Together these used 2.6 vCPU-minutes."]}}